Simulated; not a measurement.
{"formula": "InSn2Te4", "space_group": "I-42d", "property": "band gap", "method": {"name": "HSE06, without phonons or spin–orbit coupling, but for the values that name the coupling", "program": "dft", "known_error": "In our tests HSE06 closed several narrow gaps, of up to 0.3 eV, and an optical one of 0.75 eV. A zero can also be false where the real crystal has a lower symmetry."}, "notes": ["The calculation keeps the crystal's symmetry, so it could miss a gap that needs orbitals or charges to order, or atoms to pair."], "structure": {"cell": {"a": 10.503, "c": 8.579}, "sites": [["In", "4a", 0, 0, 0], ["Sn", "8d", 0.2652, 0.25, 0.125], ["Te", "16e", 0.0383, 0.2519, 0.8799]], "relaxed_in": "r²SCAN+rVV10", "starting_structure": "a calculated one from the Alexandria database"}, "values": {"band_gap_eV": 0.0, "band_gap_with_spin_orbit_eV": 0.0}, "ground_state": {"method": "r²SCAN+rVV10", "program": "dft", "energy_above_hull_meV_per_atom": 56, "band_gap_eV": 0.0, "band_gap_with_spin_orbit_eV": 0.0, "magnetic_order": "none"}, "notes_on_the_results": {"notes": ["The valence and conduction bands overlap, by at least 0.63 eV.", "When HSE06 is made self-consistent with spin–orbit coupling, any gap is still under 0.05 eV."]}, "run_times": {"this_property": ["HSE06 single point with band energies (14 atoms, 32 k-points, bands at 8 k-points): 80 s on 16 vCPUs (AMD EPYC).", "HSE06+SOC single point with band energies (14 atoms, 32 k-points, bands at 2 k-points): 12 min on 16 vCPUs (AMD EPYC).", "Together these used 3.5 vCPU-hours."]}}